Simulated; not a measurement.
{"formula": "Na3Er3ZrS8", "space_group": "R-3m", "property": "relaxed structure and formation energy", "method": {"name": "r²SCAN", "program": "our DFT code", "known_error": "On compounds of trivalent lanthanides with 4f in the core in our tests, it missed measured volumes by 1.5% and five formation enthalpies by 0.1 eV per atom on average. Its competing phases and elements may have used any of our builds. Put on one zero, their energies agreed within 0.13 meV per atom in nine of ten, but about one magnetic run in fifty ended in another state."}, "notes": ["A learned potential took the relaxation's first steps, and DFT finished it. No distortion of lower symmetry was looked for, except any that an order of spins or orbitals brings, so the crystal may be unstable against one.", "The hull is built from a list of measured and predicted phases of these elements, in the same method. Most of those were relaxed by a learned potential and then loosely by DFT, which in a few left the potential's cell as it was.", "A label such as S1 counts that element's sites, in the structure's order.", "Our list of phases has no other structure of this formula, so none was compared.", "Er is calculated as trivalent, with its 4f electrons held in the core, so their moment and levels are left out. Its PAW file is pslibrary's, regenerated with an added f projector that was set by agreement with VASP.", "Holding 4f in the core leaves false steps in formation energy from one lanthanide to the next. The energy above the hull mostly cancels these steps. A frozen 4f shell overstates the lanthanides' contraction. In our r²SCAN tests against measured cells, insulators' volumes were typically 2% too large with Pr or Nd and 1 to 2% too small with Dy to Tm, against 0.5% too large with Y, La or Lu.", "The gap in r²SCAN is usually too narrow, but the 4f levels that are left out, above all Pr's and Tb's, can really lie inside a wide gap, and make the real one narrower still."], "values": {"formation_energy_eV_per_atom": -2.082, "energy_above_hull_meV_per_atom": 0, "band_gap_eV": 2.2, "gap_is_direct": true, "least_direct_gap_eV": 2.2, "density_g_per_cm3": 4.38, "volume_Å3_per_atom": 23.2, "magnetic_order_without_4f_moments": "none", "dimensions_of_bonding": 3, "is_polar": false, "nearest_neighbours_Å": {"Zr–S": 2.6, "Er–S": 2.7, "Na–S": 2.89}, "neighbours": {"Na": "6 S at 2.89 Å [NaS₆ octahedron, angles 80 to 100°]", "Er": "6 S (2 at 2.70 and 4 at 2.71 Å) [ErS₆ octahedron, angles 84 to 96°]", "Zr": "6 S at 2.60 Å [ZrS₆ octahedron]", "S1": "3 Er at 2.70 Å and 3 Na at 2.89 Å", "S2": "1 Zr at 2.60 Å, 2 Er at 2.71 Å and 2 Na at 2.89 Å"}, "shortest_distances_of_other_pairs_Å": {"Na–Na": 3.89, "Er–Er": 3.89, "Er–Zr": 3.89}, "lowest_mixture_of_other_formulas": [{"formula": "NaErS2", "space_group": "R-3m", "share_of_atoms": 0.8, "formation_energy_eV_per_atom": -2.153, "structure_is_from": "the Materials Project"}, {"formula": "ZrS2", "space_group": "P-3m1", "share_of_atoms": 0.2, "formation_energy_eV_per_atom": -1.793, "structure_is_from": "the Materials Project"}], "energy_above_that_mixture_meV_per_atom": -1}, "structure": {"cell": {"a": 7.77, "c": 19.97}, "sites": [["Na", "9d", 0.5, 0, 0.5], ["Er", "9e", 0.5, 0, 0], ["Zr", "3a", 0, 0, 0], ["S", "6c", 0, 0, 0.2579], ["S", "18h", 0.1598, 0.8402, 0.0727]], "relaxed_in": "r²SCAN", "before_relaxation": {"source": "a calculated one from the Alexandria database", "space_group": "R-3m", "cell": {"a": 7.797, "c": 20.25}, "sites": [["Na", "9d", 0.5, 0, 0.5], ["Er", "9e", 0.5, 0, 0], ["Zr", "3a", 0, 0, 0], ["S", "6c", 0, 0, 0.2584], ["S", "18h", 0.1599, 0.8401, 0.0722]]}}, "notes_on_the_results": {"notes": ["Through its 6 S, Na shares edges with 4 Na, 4 Er and 2 Zr, and corners with 6 Er. Through its 6 S, Er shares edges with 4 Na, 4 Er and 2 Zr, and corners with 6 Na. Through its 6 S, Zr shares edges with 6 Na and 6 Er.", "The formation energy is relative to bcc Na, hcp Er (taken without spin, though weak 5d moments would lower that metal by about 20 meV per atom in r²SCAN with 4f frozen), ω-Zr (lower in r²SCAN than its usual form) and orthorhombic S₈.", "No moments survive from a start with parallel spins.", "The band gap is direct, at Γ."]}, "run_times": {"relaxation_and_ground_state": ["The learned potential PET-OMat, first guess at the structure, which DFT may not use (15 atoms): 8 s on 4 vCPUs (AMD EPYC).", "Our DFT code, r²SCAN single point, 2 runs (15 atoms): 12 s (5×5×5 k-mesh) and 23 s (3×3×3 k-mesh, spin-polarised) on 4 vCPUs (Intel Xeon).", "Our DFT code, r²SCAN relaxation (15 atoms, 3×3×3 k-mesh, 5 steps): 18 s on 4 vCPUs (Intel Xeon).", "Our DFT code, r²SCAN single point with band energies, 2 runs (15 atoms, 3×3×3 k-mesh): 14 s (bands at 3 k-points) and 22 s (bands at 39 k-points) on 4 vCPUs (Intel Xeon).", "Together these used 6.5 vCPU-minutes."]}}